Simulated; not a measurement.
{"formula": "Co2Ni2Rh", "space_group": "C2/m", "property": "electric field gradients and quadrupole couplings", "method": {"name": "r²SCAN", "program": "our DFT code", "known_error": "In our tests on 74 crystals, none a known magnet or with a U, 83 quadrupole couplings lay typically 10% from the measured ones, but small ones can be far off, and in four salts with nearly degenerate d orbitals Fe's Mössbauer splittings were mostly 1.6 to 3 times too large."}, "notes": ["The gradients are for atoms at rest. Vzz is the tensor's principal value of largest size. A coupling is the size of eQVzz/h, for the isotope's tabulated quadrupole moment Q (Stone, IAEA, INDC(NDS)-0833, 2021).", "The gradient at Ni is less sure than the known error says. In our repeats of gradients over 0.3 × 10²¹ V/m² that passed our other checks, our DFT code's and VASP's sizes differed by over a quarter at 17 of 48 sites of Ni and 12 of 44 of Ir, against 4% of all others.", "The gradients are those of the magnetic state, whose order, uneven filling of the orbitals or slight distortion can give a site a gradient or an asymmetry that the structure's symmetry forbids. Where it makes a site's atoms differ, the largest is given. An NQR line leaves out the hyperfine field of that order, which would split it.", "The remaining notes are on the crystal's structure and ground state.", "r²SCAN puts the magnetic metals Cr, Fe and Co too low in energy beside many of their compounds, so one that has been made can seem unstable, most of all where that element is among its competing phases.", "r²SCAN can give a metal moments that are too large, or that the real one lacks, and can choose the wrong order."], "caution": "Some of these results are doubtful; see the notes after them.", "structure": {"cell": {"a": 7.959, "b": 3.607, "c": 5.615, "beta": 134.92}, "sites": [["Co", "4i", 0.4021, 0, 0.2077], ["Ni", "4i", 0.197, 0, 0.6005], ["Rh", "2a", 0, 0, 0]], "relaxed_in": "r²SCAN", "starting_structure": "a calculated one from the Alexandria database"}, "values": {"sites": {"Co": {"Vzz_1e21_V_per_m2": -1.86, "asymmetry": 0.4, "Vzz_axis": "along b", "isotope": "59Co", "quadrupole_coupling_size_MHz": 18.9, "highest_NQR_line_MHz": 3.97}, "Ni": {"Vzz_1e21_V_per_m2": 0.82, "asymmetry": 0.33, "isotope": "61Ni", "quadrupole_coupling_size_MHz": 3.21, "highest_NQR_line_MHz": 1.64}, "Rh": {"Vzz_1e21_V_per_m2": -1.42, "asymmetry": 0.79}}}, "ground_state": {"method": "r²SCAN", "program": "our DFT code", "energy_above_hull_meV_per_atom": 28, "magnetic_order": "ferromagnetic"}, "notes_on_the_results": {"notes": ["By Löwdin's projections, Co's d orbitals hold 7.68 electrons, and dxy + dx²−y² − (dxz + dyz)/2 − dz² is −0.07, with z along the axis of Vzz. These counts move charge from anions to cations, so they compare only between sites with like neighbours, and to about 0.03 electron. A positive imbalance makes Vzz more positive, but uneven p orbitals, which aren't counted, often outweigh it.", "At Ni and Rh, a coarser mesh of k-points may change the gradient by up to a quarter, or by 0.04 × 10²¹ V/m² where it is small.", "The remaining notes are on the crystal's structure and ground state.", "The ground state leaves out spin–orbit coupling, which is strong on Rh, and can change or remove the moments, and with them the order and any gap."]}, "run_times": {"this_property": ["Our DFT code, r²SCAN single point with electric field gradients, 2 runs (5 atoms, spin-polarised): 78 s (3,072 k-points) and 2.9 min (6,912 k-points) on 16 vCPUs (AMD EPYC).", "Our DFT code, r²SCAN single point (5 atoms, 1,792 k-points, spin-polarised): 59 s on 16 vCPUs (AMD EPYC).", "Together these used 83 vCPU-minutes."]}}